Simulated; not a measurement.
{"formula": "MgS", "space_group": "Fm-3m", "property": "the elastic constants, and the bulk, shear and Young's moduli", "method": {"name": "small strains, starting from the crystal as relaxed in vdW-DF3-opt2", "program": "VASP 6.6.1", "run_in": "vdW-DF3-opt2", "as_run": ["VASP strained the relaxed crystal, in vdW-DF3-opt2."], "in_general": "The cell is strained slightly along each independent direction, its atoms are relaxed, and the elastic constants are read from the stresses, in the ground state's own method and magnetic order. The moduli are Hill's means for a dense polycrystal at 0 K. They say how a perfect crystal gives at first, and nothing of when it yields or breaks. Our DFT code, VASP or ABINIT gives the forces and stresses, and our own scripts fit the constants to them. Outside our DFT code they also relax the atoms, and they correct VASP's stress for its cutoff."}, "notes": ["VASP strained the relaxed crystal, in vdW-DF3-opt2."], "structure": {"cell": {"a": 5.198}, "sites": [["Mg", "4a", 0, 0, 0], ["S", "4b", 0.5, 0.5, 0.5]], "relaxed_in": "vdW-DF3-opt2", "starting_structure": "a measured one from the Crystallography Open Database"}, "values": {"bulk_modulus_in_GPa": 78, "shear_modulus_in_GPa": 56, "Young's_modulus_in_GPa": 135}, "notes_on_the_results": {"notes": ["Elastic constants in GPa (atoms relaxed under strains of about 1%): C₁₁ = 151, C₁₂ = 40.7, C₄₄ = 55.9.", "A polycrystal, by Hill's mean: bulk modulus 77.6 GPa, shear modulus 55.7 GPa, Young's modulus 135 GPa, Poisson's ratio 0.21."]}, "run_times": {"this_calculation": ["The learned potential PET-OMat, finite-difference Hessian to precondition DFT's relaxation, 2 runs (2 atoms): 1 to 2 s each on 4 vCPUs (AMD EPYC).", "VASP, vdW-DF3-opt2 relaxation in a fixed cell for the elastic constants, 2 runs (2 atoms, 8×8×8 k-mesh, 1 step): 13 to 19 s each on 16 vCPUs (AMD EPYC).", "Together these used 8.7 vCPU-minutes."]}}